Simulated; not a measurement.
{"formula": "CoV2S6", "space_group": "C2/m", "property": "Bader charges", "method": {"name": "r²SCAN+rVV10, with Bader's analysis of the density", "program": "our DFT code", "known_error": "In our tests on over 100 crystals, our DFT code's and VASP's mean charges of an element differed by 0.01 e in the median, and by about 0.3 e at most, in perchlorates, where our DFT code's match a calculation with all the electrons."}, "notes": ["A Bader charge is not an oxidation state: in a salt it's usually smaller, and in an alloy it also counts how the atoms share the space.", "Our own script averages the atoms' charges, and gives any maximum of the density on a bond between two like atoms of a non-metal or metalloid to those atoms.", "Electrons between the atoms, as in an electride, count as an atom's unless the density has a maximum there.", "The remaining notes are on the crystal's structure and ground state.", "Without a U, r²SCAN+rVV10 can turn an insulating sulfide or selenide with moments into a metal, as r²SCAN did GaV₄S₈ in our tests, though most such metals had no gap in HSE06 either.", "r²SCAN+rVV10 can give a metal moments that are too large, or that the real one lacks, and can choose the wrong order."], "caution": "The crystal's structure or ground state is in some doubt; see the notes after the results.", "structure": {"cell": {"a": 11.784, "b": 3.083, "c": 9.565, "beta": 117.33}, "sites": [["Co", "2a", 0, 0, 0], ["V", "4i", 0.3231, 0, 0.7098], ["S", "4i", 0.0073, 0, 0.2326], ["S", "4i", 0.2077, 0, 0.1244], ["S", "4i", 0.3344, 0, 0.4588]], "relaxed_in": "r²SCAN+rVV10", "starting_structure": "a calculated one from the Alexandria database"}, "values": {"mean_charges_e": {"Co": 0.65, "V": 1.56, "S": -0.63}, "mean_basin_volumes_Å3": {"Co": 11.4, "V": 8.4, "S": 21.0}}, "ground_state": {"method": "r²SCAN+rVV10", "program": "our DFT code", "energy_above_hull_meV_per_atom": 144, "magnetic_order": "antiferromagnetic", "kind_of_order_is_decided_in_this_method": false}, "notes_on_the_results": {"notes": ["The remaining notes are on the crystal's structure and ground state.", "The magnetic order is undecided, since the lowest states are too close to rank with confidence."]}, "run_times": {"this_property": ["Our DFT code, r²SCAN+rVV10 single point with Bader charges (18 atoms, 480 k-points, spin-polarised): 2.1 min on 16 vCPUs (AMD EPYC)."]}}